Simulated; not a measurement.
{"formula": "GeSe2", "space_group": "I-42d", "property": "Seebeck coefficient against doping and temperature", "of": {"carriers": "electrons"}, "method": {"name": "Boltzmann equation at a constant relaxation time, on HSE06's bands with spin–orbit coupling, as our own script fitted them to its levels and r²SCAN's", "program": "The DFT code and BoltzTraP2 26.3.1", "known_error": "In our only tests with gaps over 1 eV in r²SCAN, on three oxides and TiCoSb, whose gaps reach 2.2 eV, it fell short of all 14 measured coefficients, typically by a third."}, "notes": ["BoltzTraP2 interpolated the bands from 204 k-points that symmetry leaves distinct, and misses further points near the edges by about 1 meV.", "Each mass is that of one parabolic band with as many electrons and the same conductivity or Seebeck coefficient.", "The values without an axis are for grains of all orientations side by side.", "While one sign of carrier conducts, the coefficient depends on how the relaxation time changes with energy, and not on its length. The second set of values has scattering in proportion to the density of states, which in doped crystals missed measurements by more, nearly always falling short, and sometimes had the wrong sign.", "Doping only moves the Fermi level in the static crystal's bands, which is crude at 10²¹ per cm³. Phonon drag and polarons are left out, and whether the crystal can be so doped or so heated isn't calculated.", "The remaining notes are on the crystal's structure and ground state.", "The gap in r²SCAN+rVV10 is typically 20 to 30% too narrow, by our tests."], "caution": "Some of these results are doubtful; see the notes after them.", "structure": {"cell": {"a": 5.798, "c": 9.629}, "sites": [["Ge", "4a", 0, 0, 0], ["Se", "8d", 0.2474, 0.25, 0.125]], "relaxed_in": "r²SCAN+rVV10", "starting_structure": "a calculated one from the Materials Project"}, "values": {"net_doping_per_cm3": [1e+18, 1e+19, 1e+20, 1e+21], "seebeck_coefficient_microvolt_per_K": {"300 K": [-496, -300, -126, -41], "600 K": [-590, -393, -205, -86], "900 K": [-659, -461, -270, -127]}, "seebeck_coefficient_with_scattering_by_density_of_states_microvolt_per_K": {"300 K": [-446, -252, -86, 13], "600 K": [-531, -334, -147, 0], "900 K": [-582, -385, -192, -26]}, "seebeck_coefficient_by_axis_microvolt_per_K": {"a": {"300 K": [-493, -298, -126, -45], "600 K": [-592, -394, -208, -94], "900 K": [-665, -467, -277, -137]}, "c": {"300 K": [-500, -304, -126, -35], "600 K": [-589, -391, -201, -73], "900 K": [-650, -452, -259, -110]}}, "conductivity_over_relaxation_time_1e18_per_ohm_m_s": {"300 K": [0.043, 0.43, 4.2, 32], "600 K": [0.04, 0.4, 3.9, 30], "900 K": [0.035, 0.35, 3.4, 27]}, "conductivity_over_relaxation_time_by_axis_1e18_per_ohm_m_s": {"a": {"300 K": [0.039, 0.39, 3.7, 29], "600 K": [0.036, 0.36, 3.5, 28], "900 K": [0.032, 0.32, 3.1, 25]}, "c": {"300 K": [0.051, 0.52, 5.2, 36], "600 K": [0.049, 0.49, 4.8, 33], "900 K": [0.042, 0.42, 4.0, 29]}}, "fermi_level_above_the_conduction_band_bottom_eV": {"300 K": [-0.08, -0.02, 0.07, 0.29], "600 K": [-0.23, -0.1, 0.03, 0.27], "900 K": [-0.4, -0.22, -0.03, 0.23]}, "conductivity_mass_in_electron_masses": {"300 K": [0.66, 0.66, 0.67, 0.89], "600 K": [0.7, 0.7, 0.72, 0.95], "900 K": [0.79, 0.8, 0.82, 1.1]}, "seebeck_mass_in_electron_masses": {"300 K": [1.0, 1.0, 1.0, 1.4], "600 K": [1.1, 1.1, 1.1, 1.5], "900 K": [1.2, 1.2, 1.2, 1.6]}, "highest_power_factor_over_relaxation_time_1e10_W_per_m_K2_s": {"300 K": 6.7, "600 K": 22, "900 K": 43}, "doping_at_that_power_factor_per_cm3": {"300 K": 9e+19, "600 K": 1e+21, "900 K": 1e+21}, "seebeck_coefficient_at_that_power_factor_microvolt_per_K": {"300 K": -131, "600 K": -86, "900 K": -127}, "with_a_coefficient_of_at_least_100_microvolt_per_K": {"highest_power_factor_over_relaxation_time_1e10_W_per_m_K2_s": {"600 K": 20}, "doping_at_that_power_factor_per_cm3": {"600 K": 6e+20}, "seebeck_coefficient_at_that_power_factor_microvolt_per_K": {"600 K": -101}}, "gap_of_these_bands_eV": 2.29}, "ground_state": {"method": "r²SCAN+rVV10", "program": "dft", "energy_above_hull_meV_per_atom": 0, "magnetic_order": "none"}, "notes_on_the_results": {"notes": ["The bands are r²SCAN's, corrected by a fit to HSE06's own levels at 44 k-points. Near the edges the fit misses a point that is left out of it by about 2 meV, on average.", "The bands have a gap of 2.29 eV, against a gap of 1.76 eV in r²SCAN with spin–orbit coupling.", "Within 0.3 eV of their bottom, the conduction bands have minima at the zone-boundary point k = (0, 0, 1) (one valley, shared by 2 bands) and at the zone-boundary point k = (0.5, 0.5, 0) (2 valleys, 0.28 eV higher). Here k is in the reciprocal axes of the conventional cell. Valleys with a barrier of under 15 meV between them count as one.", "The highest power factor is sought among the dopings of 10¹⁷ to 10²¹ per cm³ that give the coefficient the carriers' own sign, and leave the Fermi level within 0.5 eV of the gap. At 600 and 900 K it is still rising at one of those limits. At 600 K its coefficient is under 100 μV/K in size, so the carriers' own conduction of heat would leave a poor thermoelectric."]}, "run_times": {"this_property": ["r²SCAN single point, 2 runs (6 atoms): 6 s (75 k-points) and 13 s (245 k-points) on 4 vCPUs (AMD EPYC).", "r²SCAN single point with band energies, 2 runs (6 atoms, 75 k-points): 10 s (bands at 29 k-points) and 15 s (bands at 60 k-points) on 4 vCPUs (AMD EPYC).", "r²SCAN+SOC single point with band energies, 3 runs (6 atoms, 75 k-points): from 11 s (bands at 30 k-points) to 27 s (bands at 115 k-points) on 16 vCPUs (AMD EPYC), summing to 56 s.", "r²SCAN+SOC single point with band energies, 3 runs (6 atoms, 75 k-points): from 24 s (bands at 6 k-points) to 35 s (bands at 27 k-points) on 4 vCPUs (AMD EPYC), summing to 86 s.", "Gaussian-process model of a hybrid's correction to the bands, 3 runs: 1 to 2 s each on 4 vCPUs (Intel Xeon), summing to 4 s.", "HSE06+SOC single point with band energies, 2 runs (6 atoms, 3×3×3 k-mesh, light settings): 4.8 min (bands at 17 k-points) and 6.0 min (bands at 21 k-points) on 16 vCPUs (Intel Xeon).", "BoltzTraP2, band interpolation and Boltzmann transport (6 atoms, 14 bands, 204 irreducible k-points): 7 s on 4 vCPUs (Intel Xeon).", "BoltzTraP2, band interpolation and search for valleys (6 atoms, 14 bands, 204 irreducible k-points): 3 s on 4 vCPUs (Intel Xeon).", "Together these used 3.3 vCPU-hours."]}}